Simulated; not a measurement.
{"formula": "AgPb2HCl6", "space_group": "P2_1/c", "property": "electric field gradients and quadrupole couplings", "method": {"name": "r²SCAN+rVV10", "program": "dft", "known_error": "In our tests on 74 crystals, 83 quadrupole couplings of various elements lay typically 10% from the measured ones, and within 25% four times in five, though small ones can be far off."}, "notes": ["The gradients are for atoms at rest. Vzz is the tensor's principal value of largest size. A coupling is the size of eQVzz/h, for the isotope's tabulated quadrupole moment Q (Stone, IAEA, INDC(NDS)-0833, 2021). A site's number counts its element's sites in the structure's order.", "Spin–orbit coupling is left out, which can move the gradients at and beside Pb. In our tests it moved some heavy elements' by next to nothing, and Bi's in Bi₂Se₃ by over half.", "We haven't compared a gradient at Pb with measurement, so the known error doesn't cover it.", "Our tests had no ²H.", "The remaining notes are on the crystal's structure and ground state.", "r²SCAN+rVV10 puts Cu's and Ag's filled d levels too high, so such a compound's gap is typically 1 to 2 eV too narrow, and can close.", "With spin–orbit coupling a gap in r²SCAN+rVV10 is usually too narrow, so it needn't be nearer the real one than the gap without."], "caution": "Some of these results are doubtful; see the notes after them.", "values": {"sites": {"Ag": {"Vzz_1e21_V_per_m2": 8.96, "asymmetry": 0.83}, "Pb": {"Vzz_1e21_V_per_m2": -5.02, "asymmetry": 0.56}, "H": {"Vzz_1e21_V_per_m2": 0.53, "asymmetry": 0.29, "isotope": "2H", "quadrupole_coupling_size_MHz": 0.037, "highest_NQR_line_MHz": 0.03}, "Cl1": {"Vzz_1e21_V_per_m2": -3.97, "asymmetry": 0.8, "Vzz_axis": "at 80° to its shortest bond (to Ag)", "isotope": "35Cl", "quadrupole_coupling_size_MHz": 7.85, "highest_NQR_line_MHz": 4.32}, "Cl2": {"Vzz_1e21_V_per_m2": 4.31, "asymmetry": 0.23, "Vzz_axis": "towards a neighbouring Pb", "isotope": "35Cl", "quadrupole_coupling_size_MHz": 8.51, "highest_NQR_line_MHz": 4.29}, "Cl3": {"Vzz_1e21_V_per_m2": 13.1, "asymmetry": 0.39, "Vzz_axis": "towards a neighbouring H", "isotope": "35Cl", "quadrupole_coupling_size_MHz": 25.9, "highest_NQR_line_MHz": 13.3}}}, "structure": {"cell": {"a": 7.58, "b": 4.569, "c": 14.528, "beta": 115.1}, "sites": [["Ag", "2a", 0, 0, 0], ["Pb", "4e", 0.2975, 0.1724, 0.8089], ["H", "2d", 0.5, 0, 0.5], ["Cl", "4e", 0.0764, 0.7769, 0.3632], ["Cl", "4e", 0.2987, 0.7016, 0.685], ["Cl", "4e", 0.4019, 0.2217, 0.5447]], "relaxed_in": "r²SCAN+rVV10", "starting_structure": "a calculated one from the Alexandria database"}, "ground_state": {"method": "r²SCAN+rVV10", "program": "dft", "energy_above_hull_meV_per_atom": 43, "magnetic_order": "none"}, "notes_on_the_results": {"notes": ["By Löwdin's projections, Cl1's p orbital along the axis of Vzz holds 1.87 electrons, and the two across it 1.81 each on average; Cl2's p orbital along the axis of Vzz holds 1.77 electrons, and the two across it 1.85 each on average; Cl3's p orbital along the axis of Vzz holds 1.62 electrons, and the two across it 1.90 each on average. These counts move charge from anions to cations, so they compare only between sites with like neighbours, and to about 0.03 electron. In our tests such counts followed large changes of a gradient, but not always those of about 10%.", "Where the asymmetry is near 1, Vzz's sign and axis say little.", "The remaining notes are on the crystal's structure and ground state.", "The crystal's relaxation moved far from the starting structure."]}, "run_times": {"this_property": ["r²SCAN+rVV10 single point with electric field gradients (20 atoms, 80 k-points): 13 s on 16 vCPUs (Intel Xeon).", "r²SCAN+rVV10 single point (20 atoms, 80 k-points): 21 s on 16 vCPUs (Intel Xeon).", "Together these used 9.1 vCPU-minutes."]}}